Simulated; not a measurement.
{"material": "an amorphous solid of 48.8% N, 51.2% Si by atoms, at 3.1 g/cm³", "nominal_atomic_percent": {"N": 48.8, "Si": 51.2}, "how_its_cells_were_made": "Learned potentials (NEPs) cooled 6 melts of about 98 atoms (starting temperature 3600 to 4400 K) at 25 to 430 K/ps, at the stated density. Of several coolings of each, the amorphous one of lowest energy was annealed by the learned potential PET-MAD. The amorphous ones were 4 from NEP89 and 2 from the NEP fitted to PBEsol. VASP, in r²SCAN+rVV10 without spin, then relaxed each glass's atoms at 0 K. Springs hindered gas molecules from forming while it was hot. The density is an input. So fast a quench leaves far more dangling bonds than a real film has, and the composition may really crystallise or unmix.", "cell": "Number 2 of 6. One cell's values scatter about the glass's.", "atoms_in_the_cell": {"N": 48, "Si": 51}, "structure": {"method": "A learned potential's quench, last relaxed in r²SCAN+rVV10 by our DFT code.", "cubic_cell_side_angstrom": 10.408, "positions_angstrom": {"N": [[3.79, 0.65, 9.43], [3.61, 4.84, 7.59], [1.08, 7.07, 1.2], [9.78, 0.07, 6.4], [6.17, 5.52, 8.78], [8.49, 5.03, 7.58], [7.3, 2.02, 5.83], [4.51, 4.69, 1.82], [4.76, 5.87, 4.23], [1.76, 2.49, 2.98], [7.28, 2.86, 8.55], [8.93, 1.71, 1.34], [1.81, 4.05, 0.66], [5.94, 3.26, 3.55], [1.62, 1.86, 5.75], [9.88, 6.53, 3.58], [1.24, 0.22, 7.96], [10.01, 3.21, 7.03], [2.46, 8.73, 0.01], [9.72, 3.59, 9.83], [4.59, 8.72, 4.22], [1.3, 1.13, 0.31], [4.2, 9.86, 6.71], [3.32, 5.98, 10.04], [9.11, 0.79, 9.24], [7.34, 5.6, 2.66], [9.85, 4.22, 2.07], [1.97, 9.76, 5.01], [3.67, 7.23, 2.11], [10.03, 9.51, 0.95], [6.52, 0.7, 2.67], [4.91, 8.58, 9.08], [6.58, 10.39, 8.21], [8.65, 4.18, 4.62], [7.33, 9.25, 0.33], [3.98, 1.72, 1.65], [2.23, 2.65, 8.36], [3.45, 3.71, 4.96], [7.03, 7.38, 4.71], [4.92, 2.16, 7.41], [4.98, 7.14, 6.69], [3.98, 1.11, 4.26], [5.89, 4.42, 6.26], [4.57, 3.42, 9.8], [1.95, 5.36, 3.04], [7.11, 3.85, 0.75], [6.25, 1.26, 0.07], [4.8, 9.52, 1.3]], "Si": [[8.12, 7.69, 6.1], [4.91, 8.32, 2.54], [10.12, 6.7, 5.35], [0.54, 4.88, 10.03], [2.47, 4.8, 6.01], [10.19, 7.97, 8.53], [7.73, 2.75, 4.42], [9.29, 9.67, 3.51], [1.21, 3.98, 2.28], [8.3, 9.93, 5.58], [3.8, 3.21, 8.16], [8.94, 5.17, 3.22], [6.21, 4.43, 2.15], [8.55, 8.47, 1.37], [3.72, 9.96, 5.03], [9.96, 0.72, 0.39], [1.27, 3.06, 6.92], [1.99, 6.98, 5.38], [8.97, 3.59, 8.32], [3.49, 4.5, 0.45], [4.06, 8.32, 7.58], [4.66, 1.78, 0.12], [9.95, 10.18, 8.08], [9.39, 4.68, 6.14], [5.11, 1.63, 3.05], [3.96, 9.41, 10.21], [2.73, 7.18, 0.71], [8.26, 1.15, 2.88], [6.32, 10.33, 1.16], [2.18, 1.13, 1.93], [6.37, 4.06, 9.63], [4.97, 0.48, 7.8], [1.23, 9.55, 3.37], [7.4, 1.13, 9.17], [7.13, 7.33, 2.93], [7.76, 6.52, 8.26], [6.42, 2.87, 6.88], [1.05, 0.31, 6.16], [5.05, 4.27, 4.77], [5.35, 7.34, 5.0], [5.22, 5.58, 7.36], [3.64, 5.75, 2.94], [2.66, 2.28, 4.47], [1.86, 7.64, 7.57], [2.03, 1.13, 9.15], [0.72, 8.45, 0.17], [1.06, 7.0, 2.97], [6.72, 8.74, 9.09], [8.87, 3.37, 0.91], [9.15, 6.6, 10.17], [2.27, 5.72, 8.63]]}}, "density": {"method": "It's an input.", "g_per_cm3": 3.1}, "pressure": {"method": "The static pressure at that density, in r²SCAN+rVV10 by our DFT code.", "known_error": "It was within 1.5 GPa of VASP's in 19 films. It depends on the quench, and isn't a prediction of a deposited film's stress.", "gpa": 2.5}, "thermal_conductivity": {"method": "Calculated by the harmonic theory of Allen and Feldman, in r²SCAN+rVV10 without spin, by our plane-wave PAW DFT code. That relaxed the cell's atoms again at its volume, to 0.003 eV/Å, and found its force constants by perturbation theory, at 500 eV and the k-point (¼, ¼, ¼). They were interpolated to 4×4×4 wavevectors. The long-ranged forces of the Born charges are left out in this cell, where the filled and empty levels at that k-point, which may be a defect's, lie within 0.5 eV, and the levels there are smeared by 0.05 eV. A mode's diffusivity sums its couplings to the others by the heat flux, and we gave that sum's delta function a Gaussian's standard deviation of 1.7 meV, which is four spacings of the lower half of the modes. The modes have Bose–Einstein statistics, and the structure is frozen at every temperature. Anharmonicity, the long free paths of sound waves, any electrons' heat and a film's interfaces are left out.", "known_error": "It failed its check, and can read far too low. For 17 films of silicon nitride, silicon and carbon at room temperature, it gave a median 0.7 of the measured value, and 0.4 to 1.0 for eight in ten. It told them apart no better than one constant does. Hydrogenated silicon came out at a third of the measured value, and a bulk diamond-like carbon at under a tenth. Three carbon films read 0.8 to 1.5 at room temperature, and 0.4 to 0.9 at 100 K.", "cautions": ["Some of these results are doubtful; see the notes after them."], "at_300_k_w_per_m_k": 1.15, "along_x_y_and_z_at_300_k_w_per_m_k": [1.14, 1.05, 1.26], "by_temperature_w_per_m_k": {"100 K": 0.461, "150 K": 0.727, "200 K": 0.92, "250 K": 1.06, "300 K": 1.15, "400 K": 1.27, "500 K": 1.34, "600 K": 1.39}, "notes_on_the_results": {"cautions": ["In this cell, halving or doubling the Gaussian changes the value at 100 K by 20%."]}}, "run_times": ["r²SCAN+rVV10 relaxation, perturbation theory and Allen–Feldman sums in our DFT code (99 atoms): 557 s on 16 vCPUs (AMD EPYC)."]}